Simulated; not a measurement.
{"formula": "KCuCoSe3", "space_group": "P2_1/m", "property": "plasma frequency and Fermi velocity", "method": {"name": "r²SCAN", "program": "The DFT code and BoltzTraP2 26.3.1", "known_error": "In our tests on 28 metals, its plasma frequencies missed the measured ones by 13% in the median and were mostly too high, most of all in the magnets Fe and FeSn, at 1.7 and 2.6 times the measured."}, "notes": ["BoltzTraP2 interpolated the bands from 588 irreducible k-points. The sums over the Fermi surface are at 300 K, without spin–orbit coupling. The plasma frequency is Drude's, unscreened. All electrons are taken to have one mean free path λ, which isn't calculated. Correlations that make electrons heavier are left out."], "structure": {"cell": {"a": 8.23, "b": 3.65, "c": 9.457, "beta": 113.91}, "sites": [["K", "2e", 0.2668, 0.25, 0.2358], ["Cu", "2e", 0.4284, 0.25, 0.8997], ["Co", "2e", 0.8276, 0.25, 0.3528], ["Se", "2e", 0.3625, 0.25, 0.6327], ["Se", "2e", 0.7458, 0.25, 0.0696], ["Se", "2e", 0.9732, 0.25, 0.6266]], "relaxed_in": "r²SCAN", "starting_structure": "a calculated one from the Open Quantum Materials Database"}, "values": {"plasma_frequency_eV": 1.82, "rms_fermi_velocity_1e5_m_per_s": 2.26, "resistivity_times_mean_free_path_1e-16_ohm_m2": 36.7, "lowest_plasma_frequency_eV": 0.41, "highest_plasma_frequency_eV": 2.72, "resistivity_times_mean_free_path_along_best_axis_1e-16_ohm_m2": 18.0, "resistivity_times_mean_free_path_along_worst_axis_1e-16_ohm_m2": 455}, "ground_state": {"method": "r²SCAN", "program": "dft", "energy_above_hull_meV_per_atom": 52, "magnetic_order": "none"}, "notes_on_the_results": {"notes": ["The plasma frequency is 2.72 eV along b, 1.55 along [101] and 0.41 at 10° from [10−1], with a root mean square of 1.82. On their own k-mesh, these sums have 0.54 states per eV and atom at the Fermi level.", "The resistivity times λ is 18.0 × 10⁻¹⁶ Ω m² along b, 41.7 along [101] and 455 at 10° from [10−1], with a harmonic mean of 36.7."]}, "run_times": {"this_property": ["r²SCAN single point with band energies, 5 runs (12 atoms, 168 k-points): from 17 s (bands at 84 k-points) to 51 s (bands at 320 k-points) on 16 vCPUs (Intel Xeon), summing to 3.1 min.", "BoltzTraP2, band interpolation and Boltzmann transport, 3 runs (12 atoms, 5 bands): from 3 s (84 irreducible k-points) to 4 s (588 irreducible k-points) on 4 vCPUs (AMD EPYC), summing to 10 s.", "Together these used 51 vCPU-minutes."]}}